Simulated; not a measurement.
{"formula": "MgPt2", "space_group": "C2/m", "property": "electric field gradients and quadrupole couplings", "method": {"name": "r²SCAN", "program": "dft", "known_error": "These runs use's own PAW data, which differ from the ground state's."}, "notes": ["The gradients are for atoms at rest. Vzz is the tensor's principal value of largest size. A coupling is the size of eQVzz/h, for the isotope's tabulated quadrupole moment Q (Stone, IAEA, INDC(NDS)-0833, 2021). A site's number counts its element's sites in the structure's order.", "Spin–orbit coupling is left out, which can move the gradients at and beside Pt. In our tests it moved some heavy elements' by next to nothing, and Bi's in Bi₂Se₃ by over half."], "caution": "Some of these results are doubtful; see the notes after them.", "values": {"sites": {"Mg": {"Vzz_1e21_V_per_m2": 0.52, "asymmetry": 0.92, "isotope": "25Mg", "quadrupole_coupling_size_MHz": 2.51, "highest_NQR_line_MHz": 0.672}, "Pt1": {"Vzz_1e21_V_per_m2": 16.0, "asymmetry": 0.83, "Vzz_axis": "at 61° to its shortest bond (to Pt)"}, "Pt2": {"Vzz_1e21_V_per_m2": -8.85, "asymmetry": 0.64, "Vzz_axis": "at 69° to its shortest bond (to Pt)"}, "Pt3": {"Vzz_1e21_V_per_m2": 11.8, "asymmetry": 0.32, "Vzz_axis": "at 64° to its shortest bond (to Mg)"}}}, "structure": {"cell": {"a": 8.733, "b": 3.994, "c": 5.523, "beta": 106.72}, "sites": [["Mg", "4i", 0.3438, 0, 0.1824], ["Pt", "2a", 0, 0, 0], ["Pt", "2c", 0, 0, 0.5], ["Pt", "4i", 0.3283, 0, 0.6729]], "relaxed_in": "r²SCAN", "starting_structure": "a calculated one from the Alexandria database"}, "ground_state": {"method": "r²SCAN", "program": "dft", "energy_above_hull_meV_per_atom": 25, "magnetic_order": "none"}, "notes_on_the_results": {"notes": ["By Löwdin's projections in the DFT code, Pt1's d orbitals hold 9.23 electrons, and dxy + dx²−y² − (dxz + dyz)/2 − dz² is −0.14, with z along the axis of Vzz; Pt2's d orbitals hold 9.16 electrons, and dxy + dx²−y² − (dxz + dyz)/2 − dz² is +0.08, with z along the axis of Vzz; Pt3's d orbitals hold 9.22 electrons, and dxy + dx²−y² − (dxz + dyz)/2 − dz² is −0.10, with z along the axis of Vzz. These counts move charge from anions to cations, so they compare only between sites with like neighbours, and to about 0.03 electron. A positive imbalance makes Vzz more positive, but uneven p orbitals, which aren't counted, often outweigh it.", "The gradient at Pt1, Pt2 and Pt3 is what is left of large parts that cancel.", "At Mg, a coarser mesh of k-points may change the gradient by up to a quarter, or by 0.04 × 10²¹ V/m² where it is small.", "We haven't compared a gradient at Pt1, Pt2 and Pt3 with measurement, so the known error doesn't cover it.", "Where the asymmetry is near 1, Vzz's sign and axis say little.", "The remaining notes are on the crystal's structure and ground state.", "Another structure of this formula, one from Alexandria in space group I4_1/amd, lies 25 meV per atom below the crystal."]}, "run_times": {"this_property": ["r²SCAN single point with electric field gradients (6 atoms, 4,500 k-points): 24 s on 16 vCPUs (Intel Xeon).", "r²SCAN single point with electric field gradients on a coarser k-mesh as a check (6 atoms, 2,160 k-points): 96 s on 4 vCPUs (Intel Xeon).", "r²SCAN single point (6 atoms, 972 k-points): 31 s on 4 vCPUs (Intel Xeon).", "Together these used 15 vCPU-minutes."]}}